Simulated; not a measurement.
{"subject": "Diffusion of one Au adatom on Cu(110) under 3% of biaxial compression", "series": ["Adatoms on Cu(110) under 3% of biaxial compression, in which the adatom changes", "Au adatoms on Cu(110), under strain, in which the biaxial strain changes"], "substrate": "The cell has Cu₈₄ and one adatom, in 9.77 × 10.36 Å at 90°, and is 23.1 Å high. It was cut from the fcc crystal (a = 3.561 Å in r²SCAN+rVV10), with close-packed rows along x, and its lowest 36 atoms are held. The clean slab was relaxed in each semilocal method, also from one random shake, which found nothing lower by over 0.02 eV. No other reconstruction was tried, whatever the real face does.", "method": {"r²SCAN+rVV10": "Plane-wave PAW in the DFT code, with a cutoff of 450 eV (the middle of a smooth one), 3 × 3 k-points centred on Γ, Gaussian smearing of 0.15 eV extrapolated to zero, and a dipole correction. Sites and saddles were run without spin, unless a test of each found a lower magnetic state. Each site and saddle is converged to 0.03 eV/Å on DFT's own forces, and each saddle's DFT curvature along its path is negative or nearly zero, unless a doubt says otherwise. Forces had an SCF tolerance of 1e-6 eV an atom, which is looser than the default. Each energy had the default, and the program's search for lower electronic states.", "PBEsol": "Converged in the same way at its own lattice constant (+0.1%), with a cutoff of 420 eV. Its points began at r²SCAN+rVV10's, and it had no search of its own for other sites or paths.", "RPBE": "Converged in the same way at its own lattice constant (+3.2%), with a cutoff of 420 eV. r²SCAN+rVV10's points didn't give its barriers, so it had a search of its own, from those paths.", "search": "The learned potential PET-MAD-S v1.6.0, corrected to this case's 18 r²SCAN+rVV10 points, proposed the structures. From 6 unlike places it found 1 site and traced 2 paths between sites, and 2 exchanges with one surface atom, of which DFT followed the lowest if it came within about 0.6 eV of the hops. Every energy here is DFT's, but which sites a saddle joins, and the stability of each point in other directions, rest on that corrected potential.", "left_out": "The energies have no zero-point or thermal part, and no spin–orbit coupling. The cell is neutral, and the surface has no defects but those named."}, "known_errors": ["No measurement on a strained, capped, alloyed or partly covered metal was compared. Against 87 measured barriers on flat faces, mostly of metals, r²SCAN+rVV10's median error is 26% (0.08 eV), more often too high than too low, which misses our mark of 20%. Between cases that share an adatom or a substrate and differ by over 0.1 eV, it has the right order in 169 of 186 pairs, with a mean error of 47% of the mean difference. The measurements have errors too, and those of different laboratories sometimes differ severalfold. On the 67 that all three have, the median errors are 25% in r²SCAN+rVV10, 26% in PBEsol and 19% in RPBE.", "Against 26 measured adsorption energies of metal atoms, nearly all on metals, r²SCAN+rVV10's median error is 26% (0.53 eV; always guessing the measured median gives 15%), and it binds too strongly in 21. That misses our mark of 10%.", "A harder search from other starts, begun on another potential, was made for 24 random cases of this sort. It changed none of 31 barriers by over 0.03 eV, and 2 more had a value in only one of the searches. Rearranged structures are only met by chance, and it met one over 0.1 eV below the usual search's lowest in 1 of those cases. In one its lowest site was 1.6 eV (20%) higher.", "In 15 random cases on flat metals, two more layers with a finer k-mesh and more vacuum changed barriers by a mean of 0.01 eV (2% of their mean size) and at most 0.03 eV, and adsorption energies by a mean of 0.04 eV (1% or less of their mean size) and at most 0.14 eV. In 1 case the larger cell gave no barrier. In one more the two cells' lowest sites were unlike structures, 2.8 eV apart.", "In 11 random cases on flat metals, a wider cell changed barriers by a mean of 0.01 eV (3% of their mean size) and at most 0.07 eV, and adsorption energies by a mean of 0.04 eV (1% of their mean size) and at most 0.11 eV. In one more the two cells' lowest sites were unlike structures, 1.1 eV apart."], "meanings": "An adsorption energy is from the clean slab and the free atom, and is negative where the atom binds. A barrier for hopping is the highest saddle on the lowest route that was found from the adatom's lowest site to a copy of it, less that site's energy. A structure counts as rearranged, and not as a site, if an atom of the slab has left its place, or if the adatom lies over 2 Å below where it would touch the slab from above (by covalent radii). In an exchange the adatom takes a surface atom's place, and that atom becomes the adatom. Its barrier also counts from the lowest site.", "energies_eV": {"barrier for hopping, in the easiest direction": {"r²SCAN+rVV10": 0.417, "PBEsol": 0.421, "RPBE": 0.345}, "barrier for hopping, in any other direction": {"r²SCAN+rVV10": 0.972, "PBEsol": 1.016, "RPBE": 0.667}, "barrier for exchange with a surface atom": {"r²SCAN+rVV10": 0.243, "PBEsol": 0.25, "RPBE": 0.249}, "adsorption energy": {"r²SCAN+rVV10": -4.006, "PBEsol": -3.898, "RPBE": -2.84}}, "agreement_between_methods": ["The barrier for hopping spans 0.076 eV among these 3 methods, or 19% of their mean size.", "The adsorption energy spans 1.166 eV among these 3 methods, or 33% of their mean size.", "Of the easiest hop and exchange, exchange is lower in r²SCAN+rVV10, PBEsol and RPBE.", "They agree on the sign of each energy that more than one of them gives."], "rates_per_second": {"about": "At 25, 100, 250 and 400 °C, for crossing one copy of that saddle from the site that its barrier counts from, by transition-state theory with no tunnelling or recrossing. Every method takes r²SCAN+rVV10's prefactors, which treat the adatom alone, on a held slab, as a quantum harmonic oscillator. The prefactors haven't been checked against measurements, and an error of 0.1 eV in a barrier changes a rate 49-fold at 25 °C and 5.6-fold at 400 °C.", "hopping, in the easiest direction": {"prefactor": "1.6e12, 1.6e12, 1.6e12, 1.6e12 (from vibrations of 1.8, 2.8 and 3.0 THz at the site, and 2.9 and 3.3 THz across the saddle)", "r²SCAN+rVV10": "1.4e5, 3.6e6, 1.5e8, 1.2e9", "PBEsol": "1.2e5, 3.2e6, 1.4e8, 1.1e9", "RPBE": "2.3e6, 3.4e7, 7.4e8, 4.1e9", "fastest_over_slowest": "19, 11, 5.4, 3.7"}, "hopping, in any other direction": {"prefactor": "2.3e12, 2.3e12, 2.3e12, 2.3e12 (from vibrations of 1.8, 2.8 and 3.0 THz at the site, and 1.8 and 3.5 THz across the saddle)", "r²SCAN+rVV10": "8.5e-5, 1.7e-1, 9.9e2, 1.2e5", "PBEsol": "1.5e-5, 4.4e-2, 3.7e2, 5.7e4", "RPBE": "1.2e1, 2.3e3, 8.6e5, 2.3e7", "fastest_over_slowest": "7.9e5, 5.2e4, 2.3e3, 4.1e2"}, "exchange with a surface atom": {"prefactor": "1.6e12, 1.6e12, 1.6e12, 1.6e12 (assumed to be that for hopping in the easiest direction, so these rates may be tenfold off or more)", "r²SCAN+rVV10": "1.2e8, 8.1e8, 7.1e9, 2.4e10", "PBEsol": "9.3e7, 6.6e8, 6.1e9, 2.1e10", "RPBE": "9.6e7, 6.8e8, 6.2e9, 2.1e10", "fastest_over_slowest": "1.3, 1.2, 1.2, 1.1"}}, "routes_in_r²SCAN+rVV10": {"barrier for hopping, in the easiest direction": "The route runs along the close-packed rows. On the corrected potential the route has 1 move, of 2.4 Å, and advances by (2.4, 0.0) Å.", "barrier for hopping, in any other direction": "The route runs across the close-packed rows. On the corrected potential the route has 1 move, of 3.5 Å, and advances by (0.0, -3.5) Å.", "barrier for exchange with a surface atom": "On the corrected potential the Cu atom that is pushed out ends 4.4 Å from where the adatom was, across the close-packed rows."}, "sites_and_saddles_in_r²SCAN+rVV10": {"lowest site": {"place": "a hollow of the trough", "nearest_neighbours_A": "4 Cu at 2.56, 1 Cu at 2.61", "height_over_the_clean_slab's_outermost_atom_A": 1.41, "most_displaced_atom_of_the_slab": "Cu, by 0.09 Å", "adatom's_Bader_charge_e": -0.42, "adatom's_Hirshfeld_moment_muB": 0.0, "change_in_the_work_function_eV": 0.13, "atoms_around_the_adatom_A": "Au 0.00 0.00 0.00; Cu -1.24 1.79 -1.35; Cu 1.23 1.79 -1.35; Cu 1.23 -1.79 -1.35; Cu -1.24 -1.79 -1.35; Cu 0.00 0.00 -2.61; Cu 2.45 0.00 -2.60; Cu -2.45 0.00 -2.60"}, "saddle of the hop in the easiest direction": {"energy_over_the_lowest_site_eV": 0.417, "place": "a long bridge, in the trough", "nearest_neighbours_A": "2 Cu at 2.43, 2 Cu at 2.76", "height_over_the_clean_slab's_outermost_atom_A": 1.4, "most_displaced_atom_of_the_slab": "Cu, by 0.28 Å", "adatom's_Bader_charge_e": -0.39, "adatom's_Hirshfeld_moment_muB": 0.0, "change_in_the_work_function_eV": 0.12, "adatom's_rough_share_of_the_motion_along_the_path": 0.93, "atoms_around_the_adatom_A": "Au 0.00 0.00 0.00; Cu 0.00 2.00 -1.38; Cu 0.00 -2.00 -1.38; Cu 1.20 0.00 -2.48; Cu -1.20 0.00 -2.48; Cu -2.42 -1.78 -1.35; Cu -2.42 1.78 -1.35; Cu 2.42 -1.78 -1.35; Cu 2.43 1.78 -1.35"}, "saddle of the hop in another direction": {"energy_over_the_lowest_site_eV": 0.972, "place": "a short bridge, on a row", "nearest_neighbours_A": "2 Cu at 2.45", "height_over_the_clean_slab's_outermost_atom_A": 2.18, "most_displaced_atom_of_the_slab": "Cu, by 0.07 Å", "adatom's_Bader_charge_e": -0.4, "adatom's_Hirshfeld_moment_muB": 0.0, "change_in_the_work_function_eV": 0.24, "adatom's_rough_share_of_the_motion_along_the_path": 0.99, "atoms_around_the_adatom_A": "Au 0.00 0.00 0.00; Cu -1.24 0.00 -2.11; Cu 1.24 0.00 -2.11; Cu 0.00 -1.72 -3.38; Cu 0.00 1.72 -3.38; Cu 1.22 -3.44 -2.17; Cu -1.22 -3.44 -2.17; Cu 1.22 3.44 -2.17; Cu -1.22 3.44 -2.17; Cu 3.67 0.00 -2.17; Cu -3.67 0.00 -2.17"}, "saddle of the exchange": {"energy_over_the_lowest_site_eV": 0.243, "nearest_neighbours_A": "1 Cu at 2.50, 1 Cu at 2.51, 1 Cu at 2.52, 1 Cu at 2.56, 1 Cu at 2.80, 1 Cu at 2.97", "height_over_the_clean_slab's_outermost_atom_A": 1.19, "most_displaced_atom_of_the_slab": "Cu, by 0.96 Å, with its neighbours 1 Cu at 2.37, 1 Cu at 2.39, 1 Cu at 2.51, 1 Au at 2.51, 1 Cu at 2.57, 1 Cu at 2.60 Å", "adatom's_Bader_charge_e": -0.46, "adatom's_Hirshfeld_moment_muB": 0.0, "change_in_the_work_function_eV": 0.17, "adatom's_rough_share_of_the_motion_along_the_path": 0.42, "atoms_around_the_adatom_A": "Au 0.00 0.00 0.00; Cu -0.74 2.09 -1.15; Cu -0.73 -2.31 -0.67; Cu 0.53 0.22 -2.46; Cu 1.69 -1.56 -1.13; Cu 1.70 1.92 -1.12; Cu -1.88 0.19 -2.28; Cu -3.08 -1.58 -1.14; Cu 2.97 0.21 -2.37; Cu -3.16 1.98 -1.17; Cu -0.70 -1.48 -3.72; Cu 0.53 -3.23 -2.48"}, "end of the exchange": {"nearest_neighbours_A": "1 Cu at 2.50, 1 Cu at 2.53, 1 Cu at 2.54, 1 Cu at 2.56, 1 Cu at 2.59, 1 Cu at 2.66, 1 Cu at 2.70, 1 Cu at 2.86", "height_over_the_clean_slab's_outermost_atom_A": 0.34, "most_displaced_atom_of_the_slab": "Cu, by 2.57 Å, with its neighbours 1 Cu at 2.37, 1 Cu at 2.40, 1 Cu at 2.44, 1 Cu at 2.46, 1 Au at 2.53 Å", "place": "in the place of the atom that it pushed out", "adatom's_Bader_charge_e": -0.48, "adatom's_Hirshfeld_moment_muB": 0.0, "change_in_the_work_function_eV": 0.07, "atoms_around_the_adatom_A": "Au 0.00 0.00 0.00; Cu -2.48 -0.09 -0.30; Cu 1.41 -1.91 0.86; Cu 2.52 -0.05 -0.26; Cu -1.22 1.63 -1.57; Cu 1.25 1.63 -1.57; Cu -1.20 -1.84 -1.49; Cu 1.25 -1.84 -1.53; Cu 0.02 -0.12 -2.86; Cu 0.02 3.32 -0.33; Cu 0.04 -3.62 -0.27; Cu -2.42 -0.13 -2.85; Cu 2.47 -0.12 -2.85; Cu -2.42 3.34 -0.33; Cu 2.47 3.35 -0.34"}}, "in_the_other_searches": {"RPBE": {"lowest site": {"place": "a hollow of the trough", "nearest_neighbours_A": "4 Cu at 2.64, 1 Cu at 2.69", "size_of_the_adatom's_moment_muB": 0.0}, "saddle of the easiest hop": {"place": "a long bridge, in the trough", "nearest_neighbours_A": "2 Cu at 2.51, 2 Cu at 2.88", "size_of_the_adatom's_moment_muB": 0.0}}}, "clean_surface": {"work_function_eV": {"r²SCAN+rVV10": 4.35, "PBEsol": 4.4, "RPBE": 4.12}, "top_layer's_d_band_centre_from_the_Fermi_level_eV": {"r²SCAN+rVV10": {"Cu": -2.53}}}, "free_atom": {"moment_muB": {"r²SCAN+rVV10": 1.0, "PBEsol": 1.0, "RPBE": 1.0}}, "run_times": ["r²SCAN+rVV10 relaxation of a bulk metal in the DFT code (1 atoms): 8 s on 8 vCPUs (AMD EPYC).", "r²SCAN+rVV10 relaxation of a clean slab (84 atoms): 511 s on 16 vCPUs (AMD EPYC).", "search for sites and paths on the learned potential PET-MAD-S v1.6.0 (85 atoms): 165 s on 8 vCPUs (AMD EPYC).", "r²SCAN+rVV10 single points that steer the search in the DFT code, 2 runs (85 atoms): 16 to 18 s each on one H100.", "search for sites and paths on the learned potential PET-MAD-S v1.6.0, corrected to the DFT points so far, 5 runs (85 atoms): 218 to 436 s each on 8 vCPUs (AMD EPYC, Intel Xeon).", "r²SCAN+rVV10 points that settle a minimum, and its search for lower states, in the DFT code, 2 runs (85 atoms): 40 to 52 s each on one H100.", "r²SCAN+rVV10 points that settle a saddle, and its search for lower states, in the DFT code, 4 runs (85 atoms): 51 to 55 s each on one H100.", "r²SCAN+rVV10 single point of a clean slab, with the search for lower states, in the DFT code (84 atoms): 800 s on 16 vCPUs (AMD EPYC).", "r²SCAN+rVV10 states of a free atom in the DFT code (1 atoms): 21 s on 8 vCPUs (AMD EPYC).", "r²SCAN+rVV10 single points for the adatom's vibrations in the DFT code, 3 runs (85 atoms): 24 to 43 s each on one H100.", "PBEsol relaxation of a bulk metal in the DFT code (1 atoms): 7 s on 8 vCPUs (AMD EPYC).", "PBEsol relaxation of a clean slab, 2 runs (84 atoms): 38 to 407 s each on 16 vCPUs (Intel Xeon).", "PBEsol single point of a clean slab, with the search for lower states, in the DFT code (84 atoms): 238 s on 16 vCPUs (AMD EPYC).", "PBEsol states of a free atom in the DFT code (1 atoms): 10 s on 8 vCPUs (AMD EPYC).", "PBEsol points that settle a minimum, and its search for lower states, in the DFT code (85 atoms): 30 s on one H100.", "PBEsol points that settle a saddle, and its search for lower states, in the DFT code, 4 runs (85 atoms): 32 to 50 s each on one H100.", "RPBE relaxation of a bulk metal in the DFT code (1 atoms): 6 s on 8 vCPUs (AMD EPYC).", "RPBE relaxation of a clean slab, 2 runs (84 atoms): 22 to 521 s each on 16 vCPUs (AMD EPYC, Intel Xeon).", "RPBE single point of a clean slab, with the search for lower states, in the DFT code (84 atoms): 299 s on 16 vCPUs (AMD EPYC).", "RPBE states of a free atom in the DFT code (1 atoms): 9 s on 8 vCPUs (AMD EPYC).", "RPBE points that settle a minimum, and its search for lower states, in the DFT code, 2 runs (85 atoms): 33 to 59 s each on one H100.", "RPBE points that settle a saddle, and its search for lower states, in the DFT code, 4 runs (85 atoms): 43 to 59 s each on one H100.", "RPBE single points that steer the search in the DFT code (85 atoms): 15 s on one H100."]}